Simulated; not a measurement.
{"formula": "K4HgBi2", "space_group": "R-3m", "property": "orbital make-up of the electronic states", "method": {"name": "r²SCAN+rVV10, with Löwdin's projections of the states", "program": "our DFT code", "known_error": "In our tests on 61 crystals, our DFT code and VASP agreed within 0.05 eV on a centre and 1 point on a share nine times in ten, but another choice of orbitals often changes a share by 10 to 60% of itself, and typically moves a centre by 0.1 eV, or by 0.3 for an early metal's d and 0.7 for a metal's p."}, "notes": ["Our DFT code projects the states on free atoms' orbitals, made orthogonal by Löwdin's method, and our own script averages over energy, so counts and shares are approximate.", "A shell's centre is the mean energy of the middle 80% of its filled states, over all its element's atoms, and its marks are the means around their 10% and 90% points. Its count includes its share of the bonds, so a formally empty shell has one too.", "Energies are from the valence-band top, and states are counted down to −17 eV. A shell may have gaps between its marks, so its centre is a mean and needn't be a level. Weight in a distant band can pull a mark far out, and the centre too.", "The shares of the highest filled and the lowest empty state are means over any states that are degenerate with them. Those within 0.3 eV can differ, since a flatter band nearby can outweigh that state.", "These states are calculated without spin–orbit coupling, which would split Bi 6p and Hg 5d, and could mix or swap the make-up of the band edges.", "The remaining notes are on the crystal's structure and ground state.", "The ground state's two gaps alone don't show whether spin–orbit coupling has inverted the bands.", "Without spin–orbit coupling, the gap in r²SCAN+rVV10 of a compound of Pb, Bi or Po can be far wider than the real one, as it is in PbTe and Bi₂Te₃.", "With spin–orbit coupling a gap in r²SCAN+rVV10 is usually too narrow, unless the bands are inverted, so it needn't be nearer the real one than the gap without."], "caution": "Some of these results are doubtful; see the notes after them.", "structure": {"cell": {"a": 6.038, "c": 30.16}, "sites": [["K", "6c", 0, 0, 0.2081], ["K", "6c", 0, 0, 0.3833], ["Hg", "3a", 0, 0, 0], ["Bi", "6c", 0, 0, 0.0907]], "relaxed_in": "r²SCAN+rVV10", "starting_structure": "a calculated one from the Open Quantum Materials Database"}, "values": {"filled_shells": {"K 3p": {"electrons_per_atom": 6.0, "centre_eV": -14.74, "lower_mark_eV": -14.9, "upper_mark_eV": -14.6}, "Hg 5d": {"electrons_per_atom": 9.9, "centre_eV": -7.06, "lower_mark_eV": -7.2, "upper_mark_eV": -7.0}, "Bi 6s": {"electrons_per_atom": 1.8, "centre_eV": -9.82, "lower_mark_eV": -10.2, "upper_mark_eV": -7.6}, "Bi 6p": {"electrons_per_atom": 4.5, "centre_eV": -0.74, "lower_mark_eV": -2.6, "upper_mark_eV": -0.1}}, "shares_within_0.3_eV_of_the_valence_band_top_percent": {"Bi 6p": 92, "Hg 5d": 1, "the rest": 6}, "shares_within_0.3_eV_of_the_conduction_band_bottom_percent": {"Bi 6p": 22, "Bi 6s": 16, "Hg 5d": 2, "the rest": 60}, "shares_of_the_highest_filled_state_percent": {"Bi 6p": 95, "Hg 5d": 1, "the rest": 3}, "shares_of_the_lowest_empty_state_percent": {"Bi 6s": 18, "Bi 6p": 15, "Hg 5d": 2, "the rest": 65}}, "ground_state": {"method": "r²SCAN+rVV10", "program": "our DFT code", "energy_above_hull_meV_per_atom": 14, "magnetic_order": "none"}, "notes_on_the_results": {"notes": ["The highest energy at which K 3p holds most of the states is −14.60 eV, and the next band begins 4.30 eV above that.", "The rest of the states lies in shells that aren't named, such as most elements' outer s, or in no orbital, as between the atoms. At the conduction-band bottom it is so large that the named shells are a poor description. Most metals' empty p shells aren't projected on, so their neighbours' counts and shares take in part of that weight.", "The remaining notes are on the crystal's structure and ground state.", "The crystal lies 14 meV per atom above another structure of this formula, one built by analogy with a form of K₄ZnBi₂, in space group C222_1."]}, "run_times": {"this_property": ["Our DFT code, r²SCAN+rVV10 single point with density of states (7 atoms, 6×6×6 k-mesh, 11×11×11 k-mesh for the density of states): 47 s on 16 vCPUs (Intel Xeon)."]}}